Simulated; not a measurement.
{"formula": "UPtIn", "space_group": "P-62m", "property": "Bader charges", "method": {"name": "r²SCAN, with Bader's analysis of the density", "program": "our DFT code", "known_error": "In our tests on over 100 crystals, our DFT code's and VASP's mean charges of an element differed by 0.01 e in the median, and by about 0.3 e at most, in perchlorates, where our DFT code's match a calculation with all the electrons."}, "notes": ["Sites are numbered by element in the order of the structure's list, and are given only where an element's atoms differ by 0.05 e or more.", "A Bader charge is not an oxidation state: in a salt it's usually smaller, and in an alloy it also counts how the atoms share the space.", "Our own script averages the atoms' charges, and gives any maximum of the density on a bond between two like atoms of a non-metal or metalloid to those atoms.", "Electrons between the atoms, as in an electride, count as an atom's unless the density has a maximum there.", "The values leave out spin–orbit coupling.", "The remaining notes are on the crystal's structure and ground state.", "A partly filled 5f shell has several states in r²SCAN, and a calculation can end in one that is up to 0.1 eV per atom above the lowest, with another gap and another ranking of the magnetic orders. In our tests, r²SCAN's volumes for metals with moments on uranium ran from 4% too small to 7% too large.", "DFT can miss strong correlation in the 5f bands of uranium, so the real states at the Fermi level may be quite different.", "r²SCAN can give a metal moments that are too large, or that the real one lacks, and can choose the wrong order."], "caution": "The crystal's structure or ground state is in some doubt; see the notes after the results.", "structure": {"cell": {"a": 7.486, "c": 4.131}, "sites": [["U", "3f", 0.4148, 0, 0], ["Pt", "1a", 0, 0, 0], ["Pt", "2d", "1/3", "2/3", 0.5], ["In", "3g", 0.7507, 0, 0.5]], "relaxed_in": "r²SCAN", "starting_structure": "a calculated one from the Materials Project"}, "values": {"mean_charges_e": {"U": 1.52, "Pt": -1.68, "In": 0.16}, "charges_of_unlike_sites_e": {"Pt1": -1.56, "Pt2": -1.74}, "mean_basin_volumes_Å3": {"U": 21.8, "Pt": 25.3, "In": 19.7}}, "ground_state": {"method": "r²SCAN", "program": "our DFT code", "energy_above_hull_meV_per_atom": 0, "magnetic_order": "antiferromagnetic"}, "notes_on_the_results": {"notes": ["The remaining notes are on the crystal's structure and ground state.", "The ground state's moments on uranium are the spins alone, without the orbital moments that spin–orbit coupling brings. The real moments on uranium, and their order, may be quite different, and in many such metals they vanish.", "In its magnetic order, a distortion shifts atoms by up to 0.02 Å, which is averaged out in the structure that is given."]}, "run_times": {"this_property": ["Our DFT code, r²SCAN single point with Bader charges (18 atoms, 240 k-points, spin-polarised): 2.8 min on 16 vCPUs (AMD EPYC)."]}}